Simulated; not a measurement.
{"material": "amorphous Si₅₁Ta₃₁Hf₁₈ oxide", "nominal_atomic_percent": {"Hf": 5.71, "O": 68.3, "Si": 16.16, "Ta": 9.83}, "how_its_cells_were_made": "The learned potential PET-MAD-S 1.6 cooled 6 melts of about 102 atoms (starting temperature 4200 to 4500 K) at 93 to 98 K/ps, with its pressure corrected to DFT's, to 45% of their starting temperature, and then to 300 K in a few ps. VASP, in r²SCAN+rVV10 without spin, then relaxed each glass's atoms and volume at 0 K. Springs kept the hot anions from pairing. So fast a quench leaves more disorder than a real glass has, and the composition may really crystallise or unmix.", "cell": "Number 6 of 6. One cell's values scatter about the glass's.", "atoms_in_the_cell": {"Hf": 6, "O": 71, "Si": 17, "Ta": 10}, "structure": {"method": "A learned potential's quench, last relaxed in r²SCAN+rVV10 by our DFT code.", "cubic_cell_side_angstrom": 11.572, "positions_angstrom": {"Hf": [[8.89, 5.29, 4.73], [10.95, 3.15, 2.81], [4.75, 6.9, 5.12], [2.58, 4.21, 8.38], [10.67, 6.33, 7.69], [5.9, 3.62, 4.98]], "O": [[10.86, 7.21, 1.32], [0.1, 9.93, 11.2], [3.14, 7.51, 6.0], [3.0, 1.85, 0.7], [7.47, 4.26, 6.17], [10.4, 3.12, 0.92], [6.92, 9.15, 7.72], [2.35, 0.6, 5.18], [3.44, 0.57, 10.02], [5.06, 10.3, 0.85], [4.57, 3.94, 8.46], [9.58, 1.93, 3.75], [5.06, 2.72, 1.86], [4.55, 7.19, 3.19], [4.57, 10.94, 5.28], [9.83, 11.47, 1.04], [10.91, 3.08, 10.0], [2.26, 3.44, 6.61], [0.48, 4.99, 0.07], [0.37, 1.42, 2.13], [9.56, 6.43, 6.13], [6.51, 0.97, 0.7], [4.48, 7.71, 0.61], [8.66, 2.04, 6.55], [7.35, 3.46, 0.88], [9.17, 6.89, 3.52], [10.19, 3.87, 5.2], [6.11, 6.5, 6.76], [9.49, 4.12, 7.98], [3.07, 5.67, 1.55], [2.24, 2.9, 9.88], [1.5, 7.67, 2.74], [9.5, 5.06, 10.86], [2.4, 8.77, 8.18], [5.75, 5.59, 1.45], [8.03, 11.21, 2.93], [0.57, 2.39, 4.65], [2.63, 9.85, 3.89], [3.76, 0.55, 2.95], [5.96, 11.15, 10.12], [8.3, 6.62, 1.11], [10.9, 7.14, 9.57], [6.93, 2.03, 4.21], [7.14, 3.2, 8.57], [7.61, 10.24, 0.45], [0.52, 10.21, 2.34], [1.02, 0.78, 11.09], [5.53, 2.8, 10.67], [5.96, 8.65, 5.21], [0.47, 4.87, 2.76], [4.47, 10.45, 8.15], [9.22, 9.07, 2.13], [11.26, 2.17, 7.49], [7.33, 11.15, 5.74], [4.49, 4.97, 5.0], [4.45, 2.32, 5.39], [0.34, 4.69, 8.17], [2.68, 9.58, 1.3], [9.33, 8.34, 11.11], [6.94, 5.02, 3.76], [8.63, 6.94, 8.48], [6.87, 6.76, 10.16], [5.31, 1.4, 8.38], [9.97, 0.25, 5.4], [3.56, 9.47, 10.44], [2.63, 6.14, 8.21], [9.19, 4.44, 2.75], [2.83, 2.97, 3.2], [1.45, 7.4, 0.01], [4.84, 7.89, 8.77], [0.61, 7.3, 6.94]], "Si": [[6.07, 2.5, 0.6], [6.27, 11.06, 0.13], [4.75, 0.14, 9.21], [1.81, 9.25, 2.62], [2.17, 7.39, 7.3], [4.46, 6.53, 1.73], [8.17, 3.36, 7.34], [8.68, 10.48, 1.62], [2.39, 1.58, 10.78], [10.94, 3.42, 8.44], [3.78, 9.07, 8.91], [10.76, 4.07, 11.28], [3.95, 9.21, 0.41], [5.62, 2.88, 9.03], [9.41, 7.48, 2.07], [3.35, 11.24, 4.28], [3.62, 1.99, 2.17]], "Ta": [[8.24, 0.73, 4.43], [6.63, 7.39, 8.26], [1.23, 6.1, 1.56], [7.54, 5.01, 1.93], [10.59, 1.99, 5.68], [2.6, 2.47, 5.05], [0.13, 11.54, 1.03], [11.38, 8.15, 11.14], [5.95, 10.09, 6.27], [8.73, 6.75, 10.42]]}}, "density": {"method": "The volume that VASP's r²SCAN+rVV10 gave after the learned potential's quench.", "known_error": "It was 4% from the measured density (root mean square) in 45 oxide glasses and dense films.", "g_per_cm3": 4.82}, "thermal_conductivity": {"method": "Calculated by the harmonic theory of Allen and Feldman, in r²SCAN+rVV10 without spin, by our plane-wave PAW DFT code. That relaxed the cell's atoms again at its volume, to 0.003 eV/Å, and found its force constants by perturbation theory, at 500 eV and Γ. They were interpolated to 4×4×4 wavevectors, with the long-ranged forces of the Born charges. A mode's diffusivity sums its couplings to the others by the heat flux, and we gave that sum's delta function a Gaussian's standard deviation of 1.2 meV, which is four spacings of the lower half of the modes. The modes have Bose–Einstein statistics, and the structure is frozen at every temperature. Anharmonicity, the long free paths of sound waves, any electrons' heat and a film's interfaces are left out.", "known_error": "It usually reads low, and it failed its check on films. For about 55 bulk oxide glasses at room temperature, it gave a median 0.8 of the measured value, and 0.65 to 1.1 for eight in ten. About a quarter of those were measured as diffusivities, which we multiplied by our own heat capacities. For 19 oxide and nitride films the median was 0.8 too, but that range was 0.5 to 1.6, and it predicted the changes between one laboratory's films no better than assuming none. In–Zn and In–Ga–Zn oxides read 0.45 to 0.75, and no oxide of Hf or Zr could be checked. Other temperatures are nearly unchecked, and the cold values can be much lower still, as Si₃N₄'s was at 100 K.", "at_300_k_w_per_m_k": 0.585, "along_x_y_and_z_at_300_k_w_per_m_k": [0.611, 0.563, 0.581], "by_temperature_w_per_m_k": {"100 K": 0.318, "150 K": 0.419, "200 K": 0.49, "250 K": 0.544, "300 K": 0.585, "400 K": 0.643, "500 K": 0.68, "600 K": 0.704}}, "dielectric_response": {"method": "Perturbation theory in r²SCAN+rVV10 by our DFT code, on a shifted 2×2×2 mesh, with the ions' part from the harmonic modes at Γ. One soft mode can dominate that part in a cell.", "known_error": "These weren't themselves checked against measurements. In 356 oxide cells both constants were a median 2% above those of a method in VASP, whose static constant erred by about 25% against measured oxides. That one was 1.6 to 1.8 times too high for five of nine films with much La or Zr, and only 0.4 to 0.6 of the four highest measured constants, those of Nb₂O₅, SrTa₂O₆, LaLuO₃ and a bismuth borate.", "electronic_dielectric_constant": 2.95, "static_dielectric_constant": 8.21, "mean_born_charges_e": {"Hf": 4.78, "O": -1.98, "Si": 3.55, "Ta": 5.17}}, "run_times": ["r²SCAN+rVV10 relaxation, perturbation theory with a field and Allen–Feldman sums in our DFT code (104 atoms): 652 s on 16 vCPUs (AMD EPYC)."]}